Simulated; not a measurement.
{"formula": "Ag2CdGeTe3Se", "space_group": "Cm", "property": "self-trapping of a carrier as a small polaron", "of": {"carrier": "hole"}, "method": {"name": "r²SCAN+rVV10 supercell at one k-point, searched from several distortions in PBEsol, with the carrier's self-interaction avoided by taking its energy from an orbital of the distorted, neutral cell and its forces from a run with a twentieth of it", "program": "VASP 6.6.1, with our DFT code for the permittivities", "known_error": "In 34 cases in oxides and halides, of which only three were free holes, it agreed with measurement on whether a carrier traps itself."}, "notes": ["A starting distortion around a single atom was calculated for Te, Ag and Se, and for no other element.", "Only a few of the crystal's bonds and sites were distorted, so a trap elsewhere isn't ruled out.", "The values leave out spin–orbit coupling.", "The remaining notes are on the crystal's structure and ground state.", "The ground state's two gaps alone don't show whether spin–orbit coupling has inverted the bands.", "r²SCAN+rVV10 puts Cu's and Ag's filled d levels too high, so such a compound's gap is typically 0.6 to 1.1 eV too narrow, and can close.", "With spin–orbit coupling a gap in r²SCAN+rVV10 is usually too narrow, unless the bands are inverted, so it needn't be nearer the real one than the gap without."], "values": {"trapping_energy_eV": 0.0}, "structure": {"cell": {"a": 8.714, "b": 8.848, "c": 7.561, "beta": 124.39}, "sites": [["Ag", "4b", 0, 0.2339, 0], ["Cd", "2a", 0.5094, 0, 0.4776], ["Ge", "2a", 0.0196, 0, 0.4802], ["Te", "2a", 0.6554, 0, 0.2217], ["Te", "4b", 0.1229, 0.234, 0.7317], ["Se", "2a", 0.1312, 0, 0.2537]], "relaxed_in": "r²SCAN+rVV10", "starting_structure": "a calculated one from the Open Quantum Materials Database"}, "ground_state": {"method": "r²SCAN+rVV10", "program": "our DFT code", "energy_above_hull_meV_per_atom": 27, "magnetic_order": "none"}, "notes_on_the_results": {"notes": ["The supercell has 48 atoms, and its images lie 11.6 Å apart. In that cell, at one mean-value k-point, away from Γ, VASP relaxed six starting distortions with PBEsol, in which none bound the hole, and then the likeliest of them with r²SCAN+rVV10. In r²SCAN+rVV10, at that k-point, the undistorted cell's highest filled orbital is 49% on Te, 35% on Ag and 13% on Se, counting only what lies within spheres about the atoms.", "No self-trapped hole was found. From the likeliest starting structure it spread too far to count as localised in both functionals, even when the forces that it exerts on the atoms were artificially increased. So the trapping energy is given as 0. A large polaron, wider than the cell, isn't ruled out."]}, "run_times": {"this_property": ["Our DFT code, r²SCAN single point, 2 runs (8 atoms): 9 s (36 k-points) and 26 s (180 k-points) on 4 vCPUs (AMD EPYC).", "Our DFT code, r²SCAN single point with band energies (8 atoms, 100 k-points, bands at 147 k-points): 17 s on 16 vCPUs (AMD EPYC).", "Our DFT code, r²SCAN single point with band energies, 2 runs (8 atoms, 100 k-points): 19 s (bands at 13 k-points) and 22 s (bands at 30 k-points) on 4 vCPUs (AMD EPYC).", "Our DFT code, r²SCAN DFPT permittivity and Born charges with their ground state (8 atoms, 32 k-points): 3.3 min on 16 vCPUs (AMD EPYC).", "Our DFT code, r²SCAN DFPT Γ-point phonons with their ground state (8 atoms, 32 k-points): 12 min on 16 vCPUs (AMD EPYC)."]}}